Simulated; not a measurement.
{"formula": "V2Ni9Zn", "space_group": "P4/mmm", "property": "magnetic ground state among collinear orders", "method": {"name": "r²SCAN", "program": "dft", "known_error": "On metals of V to Ni other than oxides and halides in our tests, it told rightly whether a magnet has a net moment or is an antiferromagnet in 82 of 96, made strong magnets' net moments 14% too large on average, and gave moments to 13 of 22 that have no magnetic order. Its competing phases and elements may have used any of our builds. Put on one zero, their energies agreed within 0.13 meV per atom in nine of ten, but about one magnetic run in fifty ended in another state."}, "values": {"magnetic_order": "none", "kind_of_order_is_decided_in_this_method": true, "net_moment_μB_per_formula_unit": 0.0}, "structure": {"cell": {"a": 3.521, "c": 10.528}, "sites": [["V", "2g", 0, 0, 0.3278], ["Ni", "1c", 0.5, 0.5, 0], ["Ni", "2e", 0, 0.5, 0.5], ["Ni", "2h", 0.5, 0.5, 0.3362], ["Ni", "4i", 0, 0.5, 0.1719], ["Zn", "1a", 0, 0, 0]], "relaxed_in": "r²SCAN", "starting_structure": "a calculated one from the Alexandria database"}, "ground_state": {"method": "r²SCAN", "program": "dft", "energy_above_hull_meV_per_atom": 4}, "notes_on_the_results": {"notes": ["No lower state came from starting with parallel or opposed spins."]}}